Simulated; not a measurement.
{"material": "amorphous Si₅₂Ge₄₈ oxide", "family": "silicate glasses and oxynitrides", "design": {"base": "Si", "second": "Ge", "second_percent": 48, "third": null, "third_percent": 0, "fourth": null, "fourth_percent": 0, "nitrogen": 0}, "nominal_atomic_percent": {"Ge": 16.0, "O": 66.67, "Si": 17.33}, "method": "One cell of this glass, which learned potentials quenched from the melt and DFT then relaxed. One cell's values scatter about the glass's. Springs kept the hot anions from pairing. So fast a quench leaves more disorder than a real glass has, and the composition may really crystallise or unmix. VASP then calculated the cells in r²SCAN+rVV10 at one k-point, without spin. A cell counts as relaxed if no force is over 0.15 eV/Å. A learned potential proposes how the ions follow a strain or a field, and directions in which it slides are pinned. That can leave one cell's modulus a fifth too high. The moduli are Voigt's averages, an upper bound. Neighbours are counted within 1.32 times the cation's usual distance to its three nearest anions, and their means are over the cations. The mean bond length averages each kind of bond's median. The formation energy is from the elements' crystals and molecules, whose runs had their own cutoff and k-meshes, with no correction. The electrons' responses are plain r²SCAN's. The spectrum is of independent electrons on a finer mesh, with the empty bands raised by HSE06's shift. Tauc's line is fitted where α is 30,000 to 200,000 per cm, and no gap is given where it ends well below the cells' lowest transitions. The index is at 633 nm, from ε∞ in a finite field, with that spectrum's dispersion.", "check_against_measurements": {"summary": "Against measurements on dense films and bulk glasses of oxides and oxynitrides, this method's mean error, and its root-mean-square error in a change, were: density 1% low and 5% (45 cases); Young's modulus 18% low and 21% (29 cases); index 1% high and 3% (34 cases); dielectric constant κ 3% low and 37% (76 cases); Tauc gap 13% low and 23% (31 cases, and 1 with no value). Over amorphous materials of all sorts, they were 1% high and 2% for 50 bond lengths, and 1% high and 13% for 53 coordination numbers. No formation energy or thermal conductivity was compared.", "properties": {"density": {"bar": "met", "least_change_taken_as_resolved": "12%"}, "Young's modulus": {"bar": "missed, with an error in a change of 21% (23% among films), against a bar of 11% and 64% for predicting no change", "least_change_taken_as_resolved": "26%"}, "refractive index": {"bar": "missed, with an error in a change of 4.1% among films, against a bar of 3.5% and 19% for predicting no change", "least_change_taken_as_resolved": "7%"}, "dielectric constant κ": {"bar": "missed, with an error in a change of 37% (45% among films), against a bar of 15% and 90% for predicting no change", "least_change_taken_as_resolved": "45%"}, "Tauc gap": {"bar": "missed, with an error in a change of 23%, against a bar of 9% and 39% for predicting no change", "least_change_taken_as_resolved": "26%"}, "mean bond length": {"bar": "missed, with an error in a change of 2.7% among films, against a bar of 2% and 22% for predicting no change", "least_change_taken_as_resolved": "4%"}, "mean coordination number": {"bar": "missed, with an error in a change of 13% (15% among films), against a bar of 10% and 69% for predicting no change", "least_change_taken_as_resolved": "17%"}}}, "atoms_in_the_cell": {"Ge": 16, "O": 66, "Si": 17}, "density_g_per_cm3": 2.845, "youngs_modulus_gpa": 49.349, "mean_coordination": 4.0, "mean_bond_length_angstrom": 1.685, "formation_energy_ev_per_atom": -2.333, "static_dielectric_constant": 4.515, "refractive_index": 1.528, "tauc_gap_ev": 5.494, "bulk_modulus_gpa": 30.668, "shear_modulus_gpa": 20.031, "electronic_dielectric_constant": 2.302, "hse06_gap_between_levels_at_gamma_ev": 4.851, "failures": [], "structure_from_the_learned_potential": {"cubic_cell_side_angstrom": 11.625, "positions_angstrom": {"Ge": [[2.972, 9.81, 2.717], [3.23, 11.232, 11.519], [8.728, 9.005, 8.269], [7.446, 6.278, 1.836], [4.971, 0.245, 8.968], [1.839, 0.967, 4.368], [1.139, 10.378, 6.441], [2.117, 2.564, 0.198], [7.672, 10.157, 2.545], [8.4, 9.767, 11.085], [3.986, 2.664, 2.737], [6.816, 3.65, 3.448], [8.445, 1.219, 10.9], [5.572, 7.966, 3.553], [9.459, 8.11, 3.371], [10.761, 8.172, 10.371]], "O": [[6.876, 9.107, 3.682], [3.925, 5.714, 6.435], [3.699, 10.125, 1.154], [7.626, 5.755, 0.182], [6.154, 6.276, 7.586], [10.805, 3.001, 9.259], [10.936, 10.451, 6.144], [7.15, 2.662, 4.859], [10.083, 6.649, 10.824], [5.076, 3.899, 3.347], [5.05, 10.277, 8.319], [10.7, 6.525, 6.221], [9.678, 4.24, 11.233], [8.21, 5.555, 9.287], [0.168, 4.54, 4.738], [0.42, 1.996, 4.063], [8.602, 11.271, 10.214], [7.31, 2.685, 2.092], [2.965, 2.834, 10.303], [10.046, 9.306, 11.507], [9.004, 0.585, 5.534], [10.007, 1.692, 11.514], [10.457, 0.774, 7.833], [9.304, 9.846, 3.106], [10.337, 8.553, 8.73], [0.869, 8.252, 10.286], [3.168, 2.123, 4.184], [3.024, 8.57, 8.76], [8.727, 7.181, 4.652], [7.039, 0.971, 0.263], [8.369, 7.805, 7.085], [11.567, 2.865, 6.663], [2.198, 10.523, 10.335], [4.17, 8.983, 3.7], [4.684, 0.17, 10.7], [8.063, 2.477, 9.774], [7.666, 5.125, 3.149], [1.227, 1.708, 8.612], [3.006, 3.622, 7.862], [8.606, 10.536, 7.475], [6.368, 1.101, 8.401], [7.36, 9.762, 0.853], [8.361, 2.397, 7.153], [1.451, 0.461, 5.968], [7.129, 0.15, 2.792], [6.562, 3.845, 8.145], [1.292, 5.445, 6.952], [4.966, 1.421, 1.943], [3.698, 1.185, 8.263], [8.764, 7.409, 1.934], [9.696, 3.001, 4.846], [2.212, 0.867, 0.566], [2.289, 11.34, 3.227], [5.86, 7.025, 2.092], [1.772, 8.547, 2.598], [4.701, 8.248, 6.783], [2.967, 10.187, 6.64], [0.867, 9.987, 8.17], [8.37, 5.312, 6.643], [1.413, 6.812, 4.766], [5.696, 6.817, 4.887], [1.209, 9.367, 4.976], [7.766, 8.799, 9.746], [11.125, 7.764, 3.459], [0.516, 3.21, 11.604], [2.902, 3.37, 1.54]], "Si": [[9.079, 6.705, 6.146], [6.585, 1.284, 1.765], [10.689, 3.043, 10.885], [1.708, 9.323, 9.371], [3.896, 9.359, 7.611], [11.372, 2.066, 8.06], [8.527, 2.139, 5.564], [7.295, 2.413, 8.359], [7.358, 5.253, 7.942], [11.295, 3.028, 5.064], [2.694, 2.288, 8.805], [0.408, 5.873, 5.6], [5.193, 6.8, 6.418], [0.966, 8.178, 3.965], [8.883, 5.568, 10.774], [9.787, 11.38, 6.729], [2.757, 4.932, 7.08]]}}, "structure_relaxed_by_dft": {"cubic_cell_side_angstrom": 11.63, "positions_angstrom": {"Ge": [[2.973, 9.815, 2.726], [3.242, 11.239, 11.53], [8.719, 9.015, 8.27], [7.454, 6.285, 1.834], [4.973, 0.254, 8.979], [1.832, 0.962, 4.372], [1.139, 10.375, 6.441], [2.113, 2.562, 0.204], [7.673, 10.165, 2.557], [8.397, 9.764, 11.094], [3.987, 2.652, 2.743], [6.822, 3.65, 3.446], [8.449, 1.216, 10.897], [5.572, 7.965, 3.565], [9.468, 8.116, 3.372], [10.769, 8.184, 10.376]], "O": [[6.876, 9.112, 3.696], [3.921, 5.761, 6.509], [3.715, 10.135, 1.166], [7.635, 5.766, 0.177], [6.178, 6.29, 7.59], [10.8, 2.992, 9.258], [10.935, 10.435, 6.15], [7.151, 2.655, 4.858], [10.094, 6.652, 10.809], [5.078, 3.895, 3.349], [5.043, 10.287, 8.34], [10.703, 6.548, 6.216], [9.685, 4.244, 11.234], [8.22, 5.555, 9.285], [0.155, 4.546, 4.742], [0.421, 2.001, 4.062], [8.614, 11.266, 10.216], [7.31, 2.685, 2.084], [2.972, 2.824, 10.317], [10.044, 9.302, 11.526], [9.013, 0.582, 5.532], [10.009, 1.69, 11.517], [10.46, 0.761, 7.837], [9.31, 9.857, 3.116], [10.335, 8.58, 8.738], [0.873, 8.265, 10.29], [3.173, 2.109, 4.195], [3.023, 8.559, 8.743], [8.721, 7.188, 4.647], [7.046, 0.96, 0.259], [8.372, 7.809, 7.088], [11.561, 2.854, 6.661], [2.235, 10.526, 10.323], [4.169, 8.984, 3.715], [4.693, 0.194, 10.716], [8.058, 2.481, 9.779], [7.676, 5.127, 3.148], [1.228, 1.702, 8.618], [2.979, 3.637, 7.885], [8.593, 10.543, 7.467], [6.377, 1.098, 8.408], [7.358, 9.761, 0.863], [8.37, 2.39, 7.153], [1.438, 0.462, 5.974], [7.128, 0.156, 2.796], [6.57, 3.846, 8.137], [1.284, 5.451, 6.946], [4.963, 1.411, 1.936], [3.71, 1.201, 8.262], [8.779, 7.412, 1.932], [9.694, 2.998, 4.838], [2.2, 0.859, 0.562], [2.279, 11.347, 3.22], [5.868, 7.032, 2.095], [1.779, 8.545, 2.592], [4.747, 8.281, 6.785], [2.97, 10.189, 6.638], [0.871, 9.993, 8.173], [8.381, 5.312, 6.639], [1.413, 6.812, 4.762], [5.688, 6.804, 4.893], [1.214, 9.37, 4.968], [7.757, 8.797, 9.752], [11.134, 7.765, 3.452], [0.512, 3.206, 11.605], [2.899, 3.365, 1.55]], "Si": [[9.079, 6.711, 6.142], [6.584, 1.282, 1.758], [10.69, 3.042, 10.888], [1.719, 9.326, 9.369], [3.906, 9.367, 7.611], [11.377, 2.055, 8.062], [8.529, 2.134, 5.561], [7.301, 2.412, 8.357], [7.37, 5.254, 7.941], [11.293, 3.03, 5.061], [2.694, 2.292, 8.815], [0.4, 5.882, 5.598], [5.207, 6.818, 6.433], [0.973, 8.177, 3.959], [8.892, 5.572, 10.772], [9.789, 11.376, 6.728], [2.752, 4.957, 7.116]]}}, "run_times": ["melt and quench on the learned potential PET-MAD-S 1.6 (with VASP's single points, to correct its pressure), 6 runs (99 to 102 atoms): 4,072 to 9,634 s each on 4 vCPUs (AMD EPYC, Intel Xeon).", "r²SCAN+rVV10 relaxation in VASP, 6 runs (99 to 102 atoms): 577 to 1,751 s each on 16 vCPUs (AMD EPYC, Intel Xeon).", "r²SCAN response to a field in VASP, 4 runs (99 to 102 atoms): 1,279 to 3,239 s each on 16 vCPUs (AMD EPYC, Intel Xeon).", "r²SCAN response to a field in VASP (again, by damped steps, as the Born charges had missed their sum rule), 3 runs (99 atoms): 2,596 to 4,060 s each on 16 vCPUs (AMD EPYC).", "r²SCAN+rVV10 force constants in VASP, 4 runs (99 to 102 atoms): 1,189 to 2,217 s each on 16 vCPUs (AMD EPYC, Intel Xeon).", "r²SCAN+rVV10 elastic constants in VASP, 6 runs (99 to 102 atoms): 1,390 to 2,364 s each on 16 vCPUs (AMD EPYC, Intel Xeon).", "HSE06 levels in VASP, 4 runs (99 to 102 atoms): 240 to 327 s each on 16 vCPUs (AMD EPYC, Intel Xeon).", "r²SCAN optical spectrum in VASP, 4 runs (99 to 102 atoms): 701 to 1,272 s each on 16 vCPUs (AMD EPYC)."]}